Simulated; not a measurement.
{"formula": "Rb3AuGe4", "space_group": "Pmmn", "property": "point defect", "of": {"defect": "Sb on Ge's site", "site": ["Ge", "4f", 0.5543, 0.25, 0.5576]}, "method": {"name": "HSE06 supercell at one k-point, with the atoms held where r²SCAN left them after a search in PBEsol, and corrected for its size", "program": "VASP 6.6.1, with our DFT code for the band gap and the permittivities, and pydefect 0.10.1 for the correction"}, "notes": ["Charges from +1 to −1 were calculated, in a supercell of 64 atoms whose images lie 13.9 Å apart. There, at one mean-value k-point, away from Γ, VASP relaxed eleven defect structures with PBEsol, and then, with r²SCAN, the best at each charge that the defect held. A relaxation stops, often at its first step in the second functional, once it is predicted to gain under 4 meV more in the first or 8 meV in the second, and that gain is counted. One that runs out of steps may have up to 50 meV left. The size correction (after Kumagai and Oba) uses a static permittivity of 9.1 to 16.0 by axis. Of two sites it is on the one that is lowest at a charge of +1, by 0.02 eV in PBEsol. Its other charges were started only there, and on another site its levels may differ.", "Only the nearest neighbours are listed, so longer bonds may be left out.", "The remaining notes are on the crystal's structure and ground state.", "In an intermetallic compound, boride, carbide or silicide of a transition metal, the gap in r²SCAN can be too wide as well as too narrow."], "caution": "Some of these results are doubtful; see the notes after them.", "values": {"host_band_gap_eV": 1.32, "stable_charges": [1, 0], "further_charges_may_be_stable": true, "transition_levels": [{"charges": "+1/0", "above_valence_band_eV": null, "below_conduction_band_eV": null}]}, "structure": {"origin_choice": 2, "cell": {"a": 6.943, "b": 12.505, "c": 6.136}, "sites": [["Rb", "2a", 0.25, 0.25, 0.0705], ["Rb", "4e", 0.25, 0.0149, 0.6661], ["Au", "2b", 0.25, 0.75, 0.8096], ["Ge", "4e", 0.25, 0.6404, 0.1724], ["Ge", "4f", 0.5543, 0.25, 0.5576]], "relaxed_in": "r²SCAN", "starting_structure": "a measured one from the Crystallography Open Database"}, "ground_state": {"method": "r²SCAN", "program": "our DFT code", "energy_above_hull_meV_per_atom": 0, "magnetic_order": "none"}, "notes_on_the_results": {"notes": ["VASP then ran HSE06 on three of the defect's structures and on the perfect cell, with the atoms held. Those are the states that were stable in r²SCAN or might become so, and the hybrid hasn't tested any other charge. The valence-band top is the perfect cell's highest level, moved by r²SCAN's step from its k-point to the true top, and the gap of 1.3 eV is HSE06's by our DFT code. These values leave out spin–orbit coupling, which narrows the ground state's gap by 0.09 eV.", "A carrier is widely spread in the hybrid. In so small a cell its exchange with itself and the size correction then make its level too deep, so that isn't settled.", "As the Fermi level rises through the gap, the defect's charge goes from +1 to 0. (+1/0) isn't settled, and came out 1.27 eV above the valence-band top and 0.05 eV below the conduction-band bottom. No negative state was found to be stable in the gap (though the crossing (0/−1) lies only 0.30 eV inside the conduction band).", "Counting from the valence-band top, the study from r²SCAN's energies, in the same gap, has (+1/0) not settled.", "At a charge of +1, it has 3 Ge at 2.70 to 2.84 Å and 1 Au at 2.78 Å, where Ge had 3 Ge at 2.54 to 2.72 Å and 1 Au at 2.63 Å. At a charge of 0, with one unpaired electron and 33% of the atoms' spin on two Ge, one Au and two Rb, it has 3 Ge at 2.74 to 2.84 Å and 1 Au at 2.77 Å, where Ge had 3 Ge at 2.54 to 2.72 Å and 1 Au at 2.63 Å.", "At a charge of 0 a carrier has a wide orbital, which in so small a cell gains up to 0.06 eV too much by exchange with itself, so it may be bound that much less. At a charge of 0 the structure wasn't relaxed in the hybrid, and may spread the electron too far in so polar a crystal, so its level may be deeper.", "At a charge of −1 the extra electrons spread widely from each of the search's usual starting structures that settled in PBEsol, whose conduction band lies too low. So four distorted starting structures were relaxed again at a k-point where that band lies 0.08 eV higher. The lowest structure that kept those electrons localised wasn't the best at that charge back at the usual k-point. A DX centre isn't ruled out."], "on_the_method": {"known_error": "Twenty donors' levels were 0.13 eV from measured ones on average, but the eight deeper than 0.1 eV were 0.3 off and the worst 1.2."}}, "run_times": {"this_property": ["Our DFT code, r²SCAN single point (16 atoms, 18 k-points): 15 s on 4 vCPUs (AMD EPYC).", "Our DFT code, HSE06 single point with band energies (16 atoms, 32 k-points, bands at 5 k-points): 3.3 min on 32 vCPUs (AMD EPYC).", "Our DFT code, r²SCAN single point with band energies (16 atoms, 75 k-points, bands at 4 k-points): 29 s on 4 vCPUs (AMD EPYC).", "Our DFT code, r²SCAN DFPT Γ-point phonons, permittivity and Born charges with their ground state (16 atoms, 48 k-points, 168-point k-mesh for the density and further k-points of its own for the field's response): 4.0 min on 16 vCPUs (AMD EPYC).", "pydefect, finite-size charge corrections, 22 runs: 2 to 3 s each on 4 vCPUs, summing to 51 s.", "Its runs, timed or not, include those on the perfect crystal, and the semilocal search for the defect's structures."]}}